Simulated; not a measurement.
{"material": "amorphous Sc₂O₃", "nominal_atomic_percent": {"O": 60.0, "Sc": 40.0}, "how_its_cells_were_made": "The learned potential PET-MAD-S 1.6 cooled 6 melts of about 100 atoms (starting temperature 3000 to 3700 K) at 81 to 620 K/ps, with its pressure corrected to DFT's, to 45% of their starting temperature, and then to 300 K in a few ps. VASP, in r²SCAN+rVV10 without spin, then relaxed each glass's atoms and volume at 0 K. Springs kept the hot anions from pairing. So fast a quench leaves more disorder than a real glass has, and the composition may really crystallise or unmix.", "cell": "Number 3 of 6. One cell's values scatter about the glass's.", "atoms_in_the_cell": {"O": 60, "Sc": 40}, "structure": {"method": "A learned potential's quench, last relaxed in r²SCAN+rVV10 by our DFT code.", "cubic_cell_side_angstrom": 10.716, "positions_angstrom": {"O": [[3.11, 3.06, 7.66], [3.08, 7.53, 0.16], [0.97, 5.49, 6.61], [8.22, 5.4, 1.72], [8.78, 8.02, 6.5], [6.41, 7.24, 4.86], [1.94, 2.75, 1.92], [8.09, 4.99, 9.67], [5.56, 5.01, 6.88], [7.02, 4.39, 4.13], [6.28, 3.04, 0.82], [4.55, 0.22, 10.57], [3.72, 3.08, 10.27], [5.56, 8.31, 10.54], [2.61, 5.02, 0.92], [5.99, 7.96, 7.79], [5.64, 5.77, 9.42], [9.59, 9.29, 0.64], [7.94, 1.75, 5.98], [8.56, 5.09, 6.76], [1.76, 10.65, 6.75], [3.12, 8.79, 8.13], [0.2, 8.58, 3.11], [2.03, 1.01, 9.35], [9.44, 6.55, 4.2], [5.64, 10.09, 2.25], [0.78, 7.68, 8.69], [8.63, 1.84, 8.93], [0.04, 4.5, 2.23], [7.95, 9.51, 4.0], [3.04, 5.95, 8.5], [0.63, 4.24, 9.8], [3.86, 8.18, 2.81], [2.28, 10.06, 1.59], [0.34, 1.23, 0.58], [1.68, 3.1, 4.92], [7.06, 7.73, 2.16], [9.16, 0.46, 2.21], [7.42, 10.38, 7.55], [10.12, 10.2, 8.89], [5.83, 2.65, 8.6], [0.69, 7.95, 5.66], [1.77, 6.39, 3.22], [5.56, 10.0, 5.2], [3.31, 8.02, 5.58], [3.91, 4.6, 3.43], [10.48, 2.39, 6.63], [7.95, 7.7, 9.55], [0.7, 0.85, 3.33], [4.39, 1.87, 2.37], [5.34, 5.58, 1.46], [6.89, 1.56, 3.08], [9.22, 2.78, 3.77], [3.13, 0.28, 4.47], [4.73, 0.27, 7.63], [5.27, 2.37, 5.47], [9.95, 0.01, 5.46], [7.36, 10.7, 0.09], [8.93, 2.86, 0.78], [10.59, 6.64, 0.39]], "Sc": [[6.79, 6.45, 0.39], [2.61, 0.98, 2.64], [0.28, 10.14, 1.83], [9.86, 8.16, 9.74], [7.86, 9.57, 1.83], [7.05, 6.05, 7.95], [4.33, 3.74, 1.37], [1.05, 1.11, 5.3], [10.5, 2.38, 2.21], [2.1, 8.2, 4.04], [7.4, 3.13, 9.81], [4.04, 9.26, 0.93], [9.77, 8.83, 4.83], [1.47, 9.99, 8.56], [5.63, 8.6, 3.63], [5.84, 1.04, 1.11], [8.5, 0.82, 4.11], [5.17, 0.99, 4.06], [2.07, 7.23, 7.06], [6.22, 1.41, 7.05], [3.66, 9.9, 6.33], [9.29, 0.72, 10.5], [6.95, 8.79, 6.22], [3.93, 1.44, 9.03], [9.96, 6.42, 6.22], [6.75, 9.34, 9.27], [9.27, 0.69, 7.37], [1.4, 3.62, 6.91], [4.36, 7.44, 9.13], [8.88, 3.42, 5.67], [1.7, 2.69, 10.53], [7.63, 3.4, 2.4], [1.7, 6.09, 10.12], [1.91, 4.29, 3.3], [5.24, 4.3, 5.04], [4.42, 4.34, 8.45], [9.68, 4.75, 0.24], [10.59, 6.52, 2.48], [7.57, 6.27, 3.54], [3.58, 6.39, 1.92]]}}, "density": {"method": "The volume that VASP's r²SCAN+rVV10 gave after the learned potential's quench.", "known_error": "It was 4% from the measured density (root mean square) in 45 oxide glasses and dense films.", "g_per_cm3": 3.72}, "thermal_conductivity": {"method": "Calculated by the harmonic theory of Allen and Feldman, in r²SCAN+rVV10 without spin, by our plane-wave PAW DFT code. That relaxed the cell's atoms again at its volume, to 0.003 eV/Å, and found its force constants by perturbation theory, at 500 eV and Γ. They were interpolated to 4×4×4 wavevectors, with the long-ranged forces of the Born charges. A mode's diffusivity sums its couplings to the others by the heat flux, and we gave that sum's delta function a Gaussian's standard deviation of 1.2 meV, which is four spacings of the lower half of the modes. The modes have Bose–Einstein statistics, and the structure is frozen at every temperature. Anharmonicity, the long free paths of sound waves, any electrons' heat and a film's interfaces are left out.", "known_error": "It usually reads low, and it failed its check on films. For about 55 bulk oxide glasses at room temperature, it gave a median 0.8 of the measured value, and 0.65 to 1.1 for eight in ten. About a quarter of those were measured as diffusivities, which we multiplied by our own heat capacities. For 19 oxide and nitride films the median was 0.8 too, but that range was 0.5 to 1.6, and it predicted the changes between one laboratory's films no better than assuming none. In–Zn and In–Ga–Zn oxides read 0.45 to 0.75, and no oxide of Hf or Zr could be checked. Other temperatures are nearly unchecked, and the cold values can be much lower still, as Si₃N₄'s was at 100 K.", "at_300_k_w_per_m_k": 1.27, "along_x_y_and_z_at_300_k_w_per_m_k": [1.33, 1.26, 1.22], "by_temperature_w_per_m_k": {"100 K": 0.567, "150 K": 0.851, "200 K": 1.05, "250 K": 1.18, "300 K": 1.27, "400 K": 1.38, "500 K": 1.44, "600 K": 1.47}}, "dielectric_response": {"method": "Perturbation theory in r²SCAN+rVV10 by our DFT code, on a shifted 2×2×2 mesh, with the ions' part from the harmonic modes at Γ. One soft mode can dominate that part in a cell.", "known_error": "These weren't themselves checked against measurements. In 356 oxide cells both constants were a median 2% above those of a method in VASP, whose static constant erred by about 25% against measured oxides. That one was 1.6 to 1.8 times too high for five of nine films with much La or Zr, and only 0.4 to 0.6 of the four highest measured constants, those of Nb₂O₅, SrTa₂O₆, LaLuO₃ and a bismuth borate.", "electronic_dielectric_constant": 4.26, "static_dielectric_constant": 19.2, "mean_born_charges_e": {"O": -2.48, "Sc": 3.71}}, "notes_on_the_results": {"remarks": ["5 of the 6 melts showed Bragg peaks at first, and ended amorphous only when cooled again, faster."]}, "run_times": ["r²SCAN+rVV10 relaxation, perturbation theory with a field and Allen–Feldman sums in our DFT code (100 atoms): 437 s on 16 vCPUs (AMD EPYC)."]}